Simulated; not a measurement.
{"formula": "La4CoBiSb", "space_group": "Cmcm", "property": "Mössbauer parameters", "of": {"nucleus": "121Sb"}, "method": {"name": "r²SCAN+rVV10", "program": "dft", "known_error": "In our tests its isomer shifts missed 16 measured ones by 0.5 mm/s on average, and its quadrupole couplings missed 83 measured ones of various elements, three of them Sb's, by 10% in the median."}, "notes": ["The parameters are for atoms at rest. Velocities are for the γ ray of 37.13 keV. The coupling is eQVzz, for the ground level's tabulated quadrupole moment Q of −543 mb (Stone, IAEA, INDC(NDS)-0833, 2021).", "The isomer shift is against InSb, from the density at the nucleus by a straight line that is fitted to the measured shifts of 16 sites. In our tests that line put InSb itself at +0.47 mm/s, and not at zero. How well it ranks similar crystals hasn't been tested.", "Spin–orbit coupling is left out, which can move the gradients at and beside Bi and Sb. In our tests it moved some heavy elements' by next to nothing, and Bi's in Bi₂Se₃ by over half.", "The remaining notes are on the crystal's structure and ground state.", "r²SCAN puts the magnetic metals Cr, Fe and Co too low in energy beside many of their compounds, so one that has been made can seem unstable, most of all where that element is among its competing phases."], "structure": {"cell": {"a": 7.011, "b": 17.761, "c": 7.013}, "sites": [["La", "4c", 0, 0.0781, 0.25], ["La", "4c", 0, 0.4197, 0.25], ["La", "8d", 0.25, 0.25, 0], ["Co", "4c", 0, 0.2497, 0.25], ["Bi", "4c", 0, 0.6071, 0.25], ["Sb", "4c", 0, 0.8914, 0.25]], "relaxed_in": "r²SCAN+rVV10", "starting_structure": "a calculated one from the Alexandria database"}, "values": {"sites": {"Sb": {"isomer_shift_mm_per_s": 1.33, "quadrupole_coupling_mm_per_s": 1.16, "Vzz_1e21_V_per_m2": -2.65, "asymmetry": 0.11, "Vzz_axis": "along b (towards a neighbouring La)"}}}, "ground_state": {"method": "r²SCAN+rVV10", "program": "dft", "energy_above_hull_meV_per_atom": 33, "magnetic_order": "none"}, "notes_on_the_results": {"notes": ["By Löwdin's projections, Sb's valence shell holds 1.57 s and 3.92 p electrons, of which the p orbital along the axis of Vzz holds 1.31 electrons, and the two across it 1.31 each on average. These counts move charge from anions to cations, so they compare only between sites with like neighbours, and to about 0.03 electron. In our tests an imbalance of under 0.2 electron followed the gradient poorly. In a few test crystals an s electron was worth about −19 mm/s of shift, and a p electron +1."]}, "run_times": {"this_property": ["r²SCAN+rVV10 single point with electric field gradients, 2 runs (14 atoms): 21 s (200 k-points) and 33 s (480 k-points) on 16 vCPUs (AMD EPYC).", "r²SCAN+rVV10 single point (14 atoms, 200 k-points): 31 s on 16 vCPUs (AMD EPYC).", "Together these used 23 vCPU-minutes."]}}